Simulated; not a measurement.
{"formula": "C11H12Cl2", "space_group": "P-1", "property": "band gap under pressure", "method": {"name": "r²SCAN+rVV10, from cells of slightly less and more volume with the shape and atoms relaxed, at 0 K", "program": "dft", "known_error": "In our tests of r²SCAN on nine mostly stiff crystals without moments, the gap's dE/d ln V was on average 1.0 eV from the measured one and its dE/dP 7 meV per GPa, though a soft crystal's error per GPa can be many times that."}, "notes": ["Its molecules, chains or layers are only weakly bound to one another, so the modulus, and any slope per GPa, is rough.", "The remaining notes are on the crystal's structure and ground state.", "In a crystal of molecules, the gap in r²SCAN+rVV10 was typically 35 to 45% narrower than by G₀W₀ in our tests."], "caution": "Some of these results are doubtful; see the notes after them.", "structure": {"cell": {"a": 6.572, "b": 8.931, "c": 9.368, "alpha": 94.99, "beta": 106.88, "gamma": 102.8}, "sites": [["C", "2i", 0.0012, 0.224, -0.004], ["C", "2i", 0.2051, 0.3097, 0.1215], ["C", "2i", 0.2158, 0.2879, 0.9678], ["C", "2i", 0.2138, 0.023, 0.3816], ["C", "2i", 0.2301, 0.6597, 0.5673], ["C", "2i", 0.2683, 0.4405, 0.2502], ["C", "2i", 0.2721, 0.1567, 0.5117], ["C", "2i", 0.2732, 0.7921, 0.6953], ["C", "2i", 0.3371, 0.2936, 0.2715], ["C", "2i", 0.3409, 0.1803, 0.3769], ["C", "2i", 0.4568, 0.7484, 0.6558], ["H", "2i", 0.0579, 0.9011, 0.0154], ["H", "2i", 0.0433, -0.0175, 0.3106], ["H", "2i", 0.1254, 0.7152, 0.0425], ["H", "2i", 0.1375, 0.459, 0.2925], ["H", "2i", 0.1399, 0.2048, 0.5252], ["H", "2i", 0.1627, 0.6801, 0.4526], ["H", "2i", 0.1758, 0.5413, 0.5854], ["H", "2i", 0.2348, 0.8988, 0.6633], ["H", "2i", 0.2451, 0.7632, 0.7991], ["H", "2i", 0.3015, 0.9331, 0.4004], ["H", "2i", 0.3926, 0.5443, 0.2521], ["H", "2i", 0.3965, 0.1547, 0.6164], ["Cl", "2i", 0.2357, 0.4457, 0.8669], ["Cl", "2i", 0.3602, 0.1548, 0.9227]], "relaxed_in": "r²SCAN+rVV10", "starting_structure": "a measured one from the Crystallography Open Database"}, "values": {"gap_slope_with_pressure_meV_per_GPa": -27.7, "gap_slope_with_log_volume_eV": 0.25, "least_direct_gap_slope_with_log_volume_eV": 0.42, "hydrostatic_bulk_modulus_GPa": 9.1}, "ground_state": {"method": "r²SCAN+rVV10", "program": "dft", "energy_above_hull_meV_per_atom": 349, "band_gap_eV": 4.85, "magnetic_order": "none"}, "notes_on_the_results": {"notes": ["With 2% less and more volume (steps of 0.02 in ln V), and the shape and atoms relaxed, the pressure changes by +0.20 and −0.16 GPa, which is a bulk modulus of 9.1 GPa. Each 1% of volume changes a by 0.31%, b by 0.45% and c by 0.23%, and the angles too.", "The r²SCAN+rVV10 gap changes by −4 meV when squeezed and by +6 meV when stretched, so dE/d ln V is 0.25 eV and dE/dP is −27.7 meV per GPa.", "The least direct gap changes by −8 meV when squeezed and by +9 meV when stretched, so its dE/d ln V is 0.42 eV and its dE/dP is −46.5 meV per GPa.", "A slope of under 1 eV in the volume is within the method's error, so even its sign is unsure.", "The remaining notes are on the crystal's structure and ground state.", "Its volume ends 6% smaller than in the measured structure from which it began. The calculation leaves out thermal and zero-point expansion."]}, "run_times": {"this_property": ["r²SCAN+rVV10 relaxation in a fixed cell, 11 runs (50 atoms, 90 k-points): from 30 s (2 steps) to 1.7 min (8 steps) on 16 vCPUs, summing to 11 min.", "r²SCAN+rVV10 single point with band energies, 3 runs (50 atoms, 24 k-points, bands at 83 k-points): 22 to 25 s each on 16 vCPUs (Intel Xeon), summing to 71 s.", "Together these used 3.4 vCPU-hours."]}}